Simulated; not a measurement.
{"subject": "A step of wet etching: the Si–Si bond of Si(OH)₃–SiH₃, attacked in water by HF, with 3 further water molecules", "context": "The cluster is a free molecule that stands for one site of silicon, with no lattice to hold it. The etchant is met in dilute HF. Clusters and etchants are crossed systematically, so this needn't be a workable etch, and one step's rate isn't a film's etch rate.", "cluster_smiles": "O[Si:1](O)(O)[SiH3:2]", "etchant_smiles": "[FH:3]", "numbered_atoms": "1 is the centre, 2 leaves it, and 3 or an atom like it attacks. Protons on N, O, S and halogens are free to move, so the names are of the starting forms.", "total_charge": 0, "method": {"search": "A learned potential (OrbMol-v2), with a correction for the solvent that we fitted to DFT, searched at random for the complexes, intermediates and saddles, with protons passing directly or by way of the other molecules. It kept only paths on which the named etchant breaks the named bond, though a water may bind the centre too, and which leave the cluster's other bonds whole. So an attack by another of the molecules, on another bond or on a capping group may be faster. Most of that search ran on a quicker network that we taught to copy the potential, which then refined the lowest. All structures are closed shells, so no path by way of radicals, or of the solid's own electrons and holes, was searched.", "structures_and_vibrations": "B3LYP-D4 in PySCF, in a C-PCM continuum of water with SMD's radii (but at least 2 Å for metals), then converged the lowest candidates, followed each saddle downhill to both its ends by relaxations in short steps, and gave the vibrations, by differences of its forces. Its basis is def2-SVP on H to F, and def2-TZVP on heavier atoms without the main groups' f functions, with diffuse functions on N, chalcogens and halogens. Every structure, vibration and energy here is from DFT or beyond. ", "energies": "Final energies are single points by PySCF, in the def2-TZVPD basis with density fitting, in SMD's continuum of water at 25 °C, with SMD18's radii for Br and I and at least 2 Å for each metal. Elements past Kr have def2's scalar-relativistic core potentials, and there is no other relativity, no spin–orbit coupling and no counterpoise correction. The second continuum is C-PCM, with 1.2 times the van der Waals radii (1.32 Å for H, and at least 2.4 Å for metals) and no surface tensions. The values in a vacuum are on the same structures. There most ions with two or more negative charges don't bind their last electrons, which only the basis holds in. CCSD(T) is a composite estimate of its basis limit in a vacuum, with ωB97M-V's solvation energy added: Hartree–Fock in quadruple zeta, MP2's correlation extrapolated from triple and quadruple zeta (both by PySCF), and Psi4's DLPNO-CCSD(T) less its local MP2 in triple zeta, with its normal cut-offs, but for a tight one on pairs and looser ones on triples. The bases are jun-cc-pV(n+d)Z for H, B to F and Al to Cl, cc-pwCVnZ for the d block, and aug-cc-pwCVnZ less its highest diffuse shell for the heavier p block, with core potentials from Cu on. The d block's outer cores and the heavier p block's d shells are correlated, and other cores are frozen. On 14 small reactions of ours, the local approximation was 0.014 eV (0.6% of their mean size) from canonical CCSD(T) on average, and at most 0.04 eV (3%), and bound every complex a little too weakly.", "charges_and_bond_orders": "Charges, Wiberg's bond orders (both in intrinsic atomic orbitals) and frontier levels are ωB97M-V's in SMD. Atoms are numbered by their lines in that point's own structure, and angles are in degrees.", "free_energies": "A free energy adds to each method's energy the zero-point and thermal terms of a rigid rotor and harmonic oscillator, with Grimme's free-rotor entropy for soft modes, at 1 mol/L. Each state is the lowest arrangement that was found for it, with no symmetry number or entropy of conformers, so values are for one bond. Changes of conformer and of hydrogen bonds, the moves of protons away from an intermediate's centre or within the reactants' and products' complexes, and a metal's uptake of water are all taken to be fast.", "barriers_and_rates": "The barrier is the largest rise in free energy along the path, from the separate reactants, their complex, or any intermediate that is reached before that rise's top. B3LYP-D4, with estimated thermal terms, judges which minima off the path are so reached. But where such a minimum seemed deep enough to raise the barrier, and its way in lay within about 30 kJ/mol of that top, ωB97M-V at 25 °C settles it for all methods. Every method's barrier is along the path that is lowest by ωB97M-V, which needn't be its own lowest. Rates are Eyring's, with no tunnelling or recrossing. The continuum is that of pure water at 25 °C at every temperature, which is a rough stand-in for a hot or concentrated bath, and its own entropy is counted in the energy. Bringing molecules together costs a gas's entropy here, so a barrier from the separate reactants probably grows too fast with temperature, by roughly 15 kJ/mol in 100 K, and these rates give no reliable activation energy."}, "known_errors": "These calculations missed their check against measurements, in every method. On 31 measured rates of molecules in water, ωB97M-V's barriers are 13 kJ/mol (17%) off on average, which is over a hundredfold in rate. It orders 49 of 53 clearly different pairs of molecules' rates rightly, but its differences are about as far off as the measured ones are large. Against 19 etch rates of Si, Ge and their compounds, each taken as one site's barrier, it's 27 kJ/mol (30%) off, and orders only 16 of 21 clear pairs rightly, so it doesn't predict selectivities. Its 22 activation energies are 30 kJ/mol (51%) too low on average. No molecule tested an oxidation, fluoride's attack on Si, or any bond of Si or Ge but Si–O, and nothing tested HfO₂, ZrO₂, a low-k film or any III–V compound but AlN. For Si–Si and Si–H bonds, ωB97M-V's barriers are 4 kJ/mol (5%) off on average against five etch rates of silicon, in baths with no oxidant. In our own tests, three new searches in place of the one, with an earlier and less thorough way of following them up, moved 102 barriers by 4 kJ/mol (6%) on average, 13 of them by over 10, and by at most 26. Converging and vibrating the structures again in a triple-zeta basis on every atom moved 21 smaller cases' barriers by 1.2 kJ/mol (1.4%) on average, and by at most 4. The forces leave out the grid's response. Adding it, on a finer grid, moved 34 structures' free energies by 0.3 kJ/mol on average (0.4% of a typical barrier), and by at most 3.", "separate_reactants": {"about": "The zero of every level is the cluster alone at 1 mol/L, and the etchant together with its waters at 1 mol/L, each in the continuum.", "cluster": {"centre": "Si2", "centre's_charge": 1.56, "centre's_neighbours": [{"atoms": "Si2–Si5", "group": "SiH₃, which leaves", "length_ang": 2.341, "bond_order": 0.9, "charge": 0.3}, {"atoms": "Si2–O1", "group": "OH", "length_ang": 1.649, "bond_order": 0.74, "charge": -0.91, "hydrogen_bonds_accepted": 0, "angle_from_the_leaving_atom": 114}, {"atoms": "Si2–O3", "group": "OH", "length_ang": 1.648, "bond_order": 0.76, "charge": -0.91, "hydrogen_bonds_accepted": 0, "angle_from_the_leaving_atom": 105}, {"atoms": "Si2–O4", "group": "OH", "length_ang": 1.649, "bond_order": 0.74, "charge": -0.91, "hydrogen_bonds_accepted": 0, "angle_from_the_leaving_atom": 114}], "highest_filled_eV": -10.131, "lowest_empty_eV": 0.69}, "etchant_with_its_waters": {"molecules": "HF + 3 H₂O", "highest_filled_eV": -11.694}}, "mechanism": "associative: the centre takes a new group, and the bond breaks afterwards", "lowest_path_found": [{"point": "the reactants' complex", "molecules": "Si₂H₆O₃ + HF + 3 H₂O", "free_energy_at_25_C_kJ_per_mol": {"ωB97M-V": 17.9, "PBE0-D3(BJ)": 12.4, "r²SCAN-D4": 11.4, "LC-ωPBE-D3(BJ)": 17.4, "CCSD(T)": 20.8, "ωB97M-V in C-PCM": 17.5}, "energy_without_thermal_terms_by_ωB97M-V_kJ_per_mol": -33.7, "centre": "Si2", "centre's_charge": 1.53, "centre's_neighbours": [{"atoms": "Si2–Si5", "group": "SiH₃, which leaves", "length_ang": 2.34, "bond_order": 0.92, "charge": 0.32}, {"atoms": "Si2–O1", "group": "OH", "length_ang": 1.635, "bond_order": 0.78, "charge": -0.93, "hydrogen_bonds_accepted": 0, "angle_from_the_leaving_atom": 109}, {"atoms": "Si2–O3", "group": "OH", "length_ang": 1.669, "bond_order": 0.69, "charge": -0.89, "hydrogen_bonds_accepted": 1, "angle_from_the_leaving_atom": 111}, {"atoms": "Si2–O4", "group": "OH", "length_ang": 1.638, "bond_order": 0.79, "charge": -0.93, "hydrogen_bonds_accepted": 0, "angle_from_the_leaving_atom": 108}]}, {"point": "saddle 1", "what": "Between the two ends of its descents, Si2–F6 forms, H16 moves from F6 to O7 and H17 moves from O7 to O9.", "unstable_mode_per_cm": "507i", "that_mode_mostly_changes": ["O9–H17", "O7–H17"], "free_energy_at_25_C_kJ_per_mol": {"ωB97M-V": 51.4, "PBE0-D3(BJ)": 51.9, "r²SCAN-D4": 43.9, "LC-ωPBE-D3(BJ)": 52.4, "CCSD(T)": 64.7, "ωB97M-V in C-PCM": 63.4}, "energy_without_thermal_terms_by_ωB97M-V_kJ_per_mol": -5.9, "centre": "Si2", "centre's_charge": 1.55, "centre's_neighbours": [{"atoms": "Si2–Si5", "group": "SiH₃, which leaves", "length_ang": 2.343, "bond_order": 0.88, "charge": 0.28}, {"atoms": "Si2–O1", "group": "OH", "length_ang": 1.71, "bond_order": 0.64, "charge": -0.95, "hydrogen_bonds_accepted": 0, "angle_from_the_leaving_atom": 96}, {"atoms": "Si2–O3", "group": "OH", "length_ang": 1.694, "bond_order": 0.66, "charge": -0.88, "hydrogen_bonds_accepted": 1, "angle_from_the_leaving_atom": 121}, {"atoms": "Si2–O4", "group": "OH", "length_ang": 1.675, "bond_order": 0.71, "charge": -0.92, "hydrogen_bonds_accepted": 0, "angle_from_the_leaving_atom": 121}, {"atoms": "Si2–F6", "group": "F", "length_ang": 1.972, "bond_order": 0.3, "charge": -0.64, "hydrogen_bonds_accepted": 1, "angle_from_the_leaving_atom": 82}], "other_changing_bonds": [{"atoms": "F6–H16", "length_ang": 1.503, "bond_order": 0.16}, {"atoms": "O7–H17", "length_ang": 1.192, "bond_order": 0.43}, {"atoms": "O9–H17", "length_ang": 1.226, "bond_order": 0.4}]}, {"point": "intermediate 1", "what": "an adduct", "molecules": "Si₂H₆O₃F⁻ + H₃O⁺ + 2 H₂O", "free_energy_at_25_C_kJ_per_mol": {"ωB97M-V": 38.3, "PBE0-D3(BJ)": 36.8, "r²SCAN-D4": 29.1, "LC-ωPBE-D3(BJ)": 40.9, "CCSD(T)": 45.5, "ωB97M-V in C-PCM": 40.4}, "energy_without_thermal_terms_by_ωB97M-V_kJ_per_mol": -30.8, "centre": "Si2", "centre's_charge": 1.56, "centre's_neighbours": [{"atoms": "Si2–Si5", "group": "SiH₃, which leaves", "length_ang": 2.355, "bond_order": 0.87, "charge": 0.27}, {"atoms": "Si2–O1", "group": "OH", "length_ang": 1.798, "bond_order": 0.51, "charge": -0.85, "hydrogen_bonds_accepted": 1, "angle_from_the_leaving_atom": 95}, {"atoms": "Si2–O3", "group": "OH", "length_ang": 1.696, "bond_order": 0.67, "charge": -0.88, "hydrogen_bonds_accepted": 1, "angle_from_the_leaving_atom": 120}, {"atoms": "Si2–O4", "group": "OH", "length_ang": 1.693, "bond_order": 0.68, "charge": -0.88, "hydrogen_bonds_accepted": 1, "angle_from_the_leaving_atom": 122}, {"atoms": "Si2–F6", "group": "F", "length_ang": 1.766, "bond_order": 0.45, "charge": -0.67, "hydrogen_bonds_accepted": 0, "angle_from_the_leaving_atom": 87}]}, {"point": "saddle 2", "what": "Between the two ends of its descents, Si2–Si5 breaks, H11 moves from O3 to Si5, H18 moves from O7 to O3 and H19 moves from O8 to O7.", "unstable_mode_per_cm": "82i", "that_mode_mostly_changes": ["Si5–H11", "Si2–Si5"], "free_energy_at_25_C_kJ_per_mol": {"ωB97M-V": 71.5, "PBE0-D3(BJ)": 73.0, "r²SCAN-D4": 67.6, "LC-ωPBE-D3(BJ)": 91.0, "CCSD(T)": 82.6, "ωB97M-V in C-PCM": 79.7}, "energy_without_thermal_terms_by_ωB97M-V_kJ_per_mol": 20.6, "centre": "Si2", "centre's_charge": 1.97, "centre's_neighbours": [{"atoms": "Si2–Si5", "group": "SiH₃, which leaves", "length_ang": 3.446, "bond_order": 0.12, "charge": -0.31}, {"atoms": "Si2–O1", "group": "OH", "length_ang": 1.642, "bond_order": 0.72, "charge": -0.88, "hydrogen_bonds_accepted": 1, "angle_from_the_leaving_atom": 79}, {"atoms": "Si2–O3", "group": "OH", "length_ang": 1.641, "bond_order": 0.72, "charge": -0.89, "hydrogen_bonds_accepted": 1, "angle_from_the_leaving_atom": 75}, {"atoms": "Si2–O4", "group": "OH", "length_ang": 1.628, "bond_order": 0.77, "charge": -0.9, "hydrogen_bonds_accepted": 0, "angle_from_the_leaving_atom": 79}, {"atoms": "Si2–F6", "group": "F", "length_ang": 1.608, "bond_order": 0.62, "charge": -0.59, "hydrogen_bonds_accepted": 0, "angle_from_the_leaving_atom": 178}], "other_changing_bonds": [{"atoms": "Si5–H11", "length_ang": 2.626, "bond_order": 0.07}, {"atoms": "O7–H19", "length_ang": 1.449, "bond_order": 0.23}, {"atoms": "O8–H19", "length_ang": 1.057, "bond_order": 0.6}], "other_imaginary_modes_counted_as_real_per_cm": ["52i"]}, {"point": "the products' complex", "molecules": "SiH₃O₃F + SiH₄ + 3 H₂O", "free_energy_at_25_C_kJ_per_mol": {"ωB97M-V": -122.7, "PBE0-D3(BJ)": -100.8, "r²SCAN-D4": -114.8, "LC-ωPBE-D3(BJ)": -107.1, "CCSD(T)": -122.6, "ωB97M-V in C-PCM": -120.0}, "energy_without_thermal_terms_by_ωB97M-V_kJ_per_mol": -165.9, "centre": "Si2", "centre's_charge": 1.99, "centre's_neighbours": [{"atoms": "Si2–Si5", "group": "SiH₄, which leaves", "length_ang": 4.213, "bond_order": 0, "charge": 0.57}, {"atoms": "Si2–O1", "group": "OH", "length_ang": 1.616, "bond_order": 0.79, "charge": -0.94, "hydrogen_bonds_accepted": 0}, {"atoms": "Si2–O3", "group": "OH", "length_ang": 1.622, "bond_order": 0.77, "charge": -0.93, "hydrogen_bonds_accepted": 0}, {"atoms": "Si2–O4", "group": "OH", "length_ang": 1.619, "bond_order": 0.79, "charge": -0.95, "hydrogen_bonds_accepted": 0}, {"atoms": "Si2–F6", "group": "F", "length_ang": 1.619, "bond_order": 0.6, "charge": -0.6, "hydrogen_bonds_accepted": 0}], "imaginary_modes_counted_as_real_per_cm": ["9i"]}], "barrier": {"at_25_C_kJ_per_mol": {"ωB97M-V": 71.5, "PBE0-D3(BJ)": 73.0, "r²SCAN-D4": 67.6, "LC-ωPBE-D3(BJ)": 91.0, "CCSD(T)": 82.6, "ωB97M-V in C-PCM": 79.7}, "range_over_the_methods_kJ_per_mol": 23.4, "that_range_as_percent_of_ωB97M-V's_barrier": 33, "by_ωB97M-V_it_runs": "from the separate reactants to saddle 2", "its_parts_by_ωB97M-V_kJ_per_mol": {"energy_in_a_vacuum": 68.7, "the_continuum": -48.1, "zero_point_energy": 2.8, "thermal_enthalpy": 0.3, "minus_T_times_entropy": 47.8}, "the_same_rise_by_the_structures'_B3LYP-D4_kJ_per_mol": 90.8}, "rates": [{"celsius": 25, "barrier_by_ωB97M-V_kJ_per_mol": 71.5, "log10_of_the_rate_per_second_with_1_mol_per_L_of_etchant": {"ωB97M-V": 0.3, "PBE0-D3(BJ)": 0.0, "r²SCAN-D4": 0.9, "LC-ωPBE-D3(BJ)": -3.1, "CCSD(T)": -1.7, "ωB97M-V in C-PCM": -1.2}, "log10_of_the_dilute_rate_constant_from_the_separate_reactants_by_ωB97M-V_L_per_mol_s": 0.3}, {"celsius": 80, "barrier_by_ωB97M-V_kJ_per_mol": 81.4, "log10_of_the_rate_per_second_with_1_mol_per_L_of_etchant": {"ωB97M-V": 0.8, "PBE0-D3(BJ)": 0.6, "r²SCAN-D4": 1.4, "LC-ωPBE-D3(BJ)": -2.1, "CCSD(T)": -0.8, "ωB97M-V in C-PCM": -0.4}}], "another_path": {"mechanism": "associative: the centre takes a new group, and the bond breaks afterwards", "points": ["the reactants' complex", "saddle 1", "intermediate 1", {"point": "saddle 3", "what": "Between the two ends of its descents, Si2–Si5 breaks.", "unstable_mode_per_cm": "105i", "that_mode_mostly_changes": ["Si2–Si5"], "free_energy_at_25_C_kJ_per_mol": {"ωB97M-V": 75.3, "PBE0-D3(BJ)": 76.3, "r²SCAN-D4": 72.9, "LC-ωPBE-D3(BJ)": 95.3, "CCSD(T)": 86.6, "ωB97M-V in C-PCM": 85.9}, "energy_without_thermal_terms_by_ωB97M-V_kJ_per_mol": 18.0, "centre": "Si2", "centre's_charge": 1.93, "centre's_neighbours": [{"atoms": "Si2–Si5", "group": "SiH₃, which leaves", "length_ang": 3.24, "bond_order": 0.21, "charge": -0.26}, {"atoms": "Si2–O1", "group": "OH", "length_ang": 1.648, "bond_order": 0.72, "charge": -0.88, "hydrogen_bonds_accepted": 1, "angle_from_the_leaving_atom": 79}, {"atoms": "Si2–O3", "group": "OH", "length_ang": 1.657, "bond_order": 0.7, "charge": -0.87, "hydrogen_bonds_accepted": 1, "angle_from_the_leaving_atom": 79}, {"atoms": "Si2–O4", "group": "OH", "length_ang": 1.632, "bond_order": 0.77, "charge": -0.9, "hydrogen_bonds_accepted": 0, "angle_from_the_leaving_atom": 84}, {"atoms": "Si2–F6", "group": "F", "length_ang": 1.62, "bond_order": 0.59, "charge": -0.6, "hydrogen_bonds_accepted": 0, "angle_from_the_leaving_atom": 176}]}, {"point": "intermediate 2", "what": "an intermediate with the bond broken and a new group on the centre", "molecules": "SiH₃O₃F + SiH₃⁻ + H₃O⁺ + 2 H₂O", "free_energy_at_25_C_kJ_per_mol": {"ωB97M-V": 61.0, "PBE0-D3(BJ)": 60.8, "r²SCAN-D4": 55.2, "LC-ωPBE-D3(BJ)": 82.7, "CCSD(T)": 71.0, "ωB97M-V in C-PCM": 75.2}, "energy_without_thermal_terms_by_ωB97M-V_kJ_per_mol": 2.3, "centre": "Si2", "centre's_charge": 2.0, "centre's_neighbours": [{"atoms": "Si2–Si5", "group": "SiH₃, which leaves", "length_ang": 4.095, "bond_order": 0, "charge": -0.22}, {"atoms": "Si2–O1", "group": "OH", "length_ang": 1.612, "bond_order": 0.81, "charge": -0.94, "hydrogen_bonds_accepted": 0, "angle_from_the_leaving_atom": 48}, {"atoms": "Si2–O3", "group": "OH", "length_ang": 1.616, "bond_order": 0.79, "charge": -0.93, "hydrogen_bonds_accepted": 0, "angle_from_the_leaving_atom": 89}, {"atoms": "Si2–O4", "group": "OH", "length_ang": 1.651, "bond_order": 0.69, "charge": -0.88, "hydrogen_bonds_accepted": 1, "angle_from_the_leaving_atom": 88}, {"atoms": "Si2–F6", "group": "F", "length_ang": 1.605, "bond_order": 0.63, "charge": -0.59, "hydrogen_bonds_accepted": 0, "angle_from_the_leaving_atom": 154}]}, {"point": "saddle 4", "what": "Between the two ends of its descents, H10 moves from O1 to Si5.", "unstable_mode_per_cm": "1045i", "that_mode_mostly_changes": ["O1–H10", "Si5–H10"], "free_energy_at_25_C_kJ_per_mol": {"ωB97M-V": 65.0, "PBE0-D3(BJ)": 61.8, "r²SCAN-D4": 51.5, "LC-ωPBE-D3(BJ)": 82.1, "CCSD(T)": 76.1, "ωB97M-V in C-PCM": 82.2}, "energy_without_thermal_terms_by_ωB97M-V_kJ_per_mol": 16.3, "centre": "Si2", "centre's_charge": 1.98, "centre's_neighbours": [{"atoms": "Si2–Si5", "group": "SiH₃, which leaves", "length_ang": 4.005, "bond_order": 0, "charge": -0.01}, {"atoms": "Si2–O1", "group": "OH", "length_ang": 1.592, "bond_order": 0.9, "charge": -1.02, "hydrogen_bonds_accepted": 0, "angle_from_the_leaving_atom": 44}, {"atoms": "Si2–O3", "group": "OH", "length_ang": 1.627, "bond_order": 0.76, "charge": -0.94, "hydrogen_bonds_accepted": 0, "angle_from_the_leaving_atom": 93}, {"atoms": "Si2–O4", "group": "OH", "length_ang": 1.665, "bond_order": 0.67, "charge": -0.88, "hydrogen_bonds_accepted": 1, "angle_from_the_leaving_atom": 88}, {"atoms": "Si2–F6", "group": "F", "length_ang": 1.615, "bond_order": 0.62, "charge": -0.59, "hydrogen_bonds_accepted": 0, "angle_from_the_leaving_atom": 154}], "other_changing_bonds": [{"atoms": "O1–H10", "length_ang": 1.201, "bond_order": 0.42}, {"atoms": "Si5–H10", "length_ang": 1.878, "bond_order": 0.5}]}, "the products' complex"], "barrier_at_25_C_kJ_per_mol": {"ωB97M-V": 75.3, "PBE0-D3(BJ)": 76.3, "r²SCAN-D4": 72.9, "LC-ωPBE-D3(BJ)": 95.3, "CCSD(T)": 86.6, "ωB97M-V in C-PCM": 85.9}}, "net_reaction": {"about": "That bond's reaction with the neutral reagent, between separate molecules in the continuum with no explicit water, each at 1 mol/L but for water, which is pure. Against eight measured equilibria, ωB97M-V's net reactions are 28 kJ/mol (109%) too favourable for the four in which HF replaces a borate's OH, and 6 (47%) off on average for the rest. Against the NBS tables (Wagman et al., J. Phys. Chem. Ref. Data 11, Suppl. 2, 1982), ωB97M-V in SMD hydrates a lone HF 14 kJ/mol (43%) too weakly, and a water 4 kJ/mol (16%) too strongly, which by itself makes the side with HF too high.", "smiles": "F + O[Si](O)(O)[SiH3] >> O[Si](O)(O)F + [SiH4]", "free_energy_at_25_C_kJ_per_mol": {"ωB97M-V": -163.8, "PBE0-D3(BJ)": -142.8, "r²SCAN-D4": -160.7, "LC-ωPBE-D3(BJ)": -148.9, "CCSD(T)": -160.9, "ωB97M-V in C-PCM": -165.5}, "energy_without_thermal_terms_by_ωB97M-V_kJ_per_mol": -155.5}, "other_saddles_or_held_points": {"about": "These are the structures' own B3LYP-D4 energies, with no thermal terms, above the reactants' complex. None is on the paths above.", "list": [{"between": ["the reactants' complex", "an adduct"], "is_a_saddle": true, "energy_kJ_per_mol": 55.6, "changing_bonds_ang": ["Si–F 1.93", "O–H 1.59", "F–H 1.49", "O–H 1.27", "O–H 1.16"]}, {"between": ["intermediate 2", "an adduct"], "is_a_saddle": true, "energy_kJ_per_mol": 94.6, "changing_bonds_ang": ["O–H 1.54", "Si–Si 3.23", "O–H 1.03"]}]}, "starts_in_the_search": 8089, "series": ["Si–SiH₃, with OH or SiH₃ on the centre, in which what changes is the number of SiH₃ groups on the centre", "Si–SiH₃, with H or OH on the centre, in which what changes is the number of OH groups on the centre", "Si–SiH₃, with OH or F on the centre, in which what changes is the number of F groups on the centre", "M(OH)₃–M′H₃, in which what changes is the elements M and M′", "Si(OH)₃ bound to a larger piece of Si or SiGe, in which what changes is the group that leaves", "Si(OH)₃ bound to a substituted Si, in which what changes is the group that leaves", "Si(OH)₃ bound to a dopant, in which what changes is the group that leaves", "Si(OH)₃–SiH₃ with each etchant"], "structures_ang": {"the separate cluster": ["O -1.732 -1.015 0.006", "Si -0.203 -0.495 -0.323", "O 0.936 -1.598 0.124", "O -0.298 -0.325 -1.960", "Si 0.374 1.481 0.791", "H -1.951 -1.254 0.920", "H 0.886 -2.505 -0.220", "H 0.492 -0.037 -2.441", "H 0.319 1.281 2.263", "H -0.574 2.564 0.421", "H 1.750 1.904 0.418"], "the reactants' complex": ["O 0.447 -1.143 -0.960", "Si 1.309 0.128 -0.397", "O 1.316 -0.067 1.260", "O 0.665 1.581 -0.794", "Si 3.475 0.034 -1.276", "F -1.524 2.387 0.479", "O -2.230 -0.982 -1.478", "O -2.614 0.330 0.883", "O -0.969 -1.038 2.478", "H -0.519 -1.070 -1.155", "H 1.776 0.598 1.797", "H -0.142 1.914 -0.327", "H 4.347 1.043 -0.618", "H 3.460 0.307 -2.738", "H 4.066 -1.312 -1.054", "H -2.039 1.450 0.676", "H -2.457 -0.471 -2.273", "H -2.658 -1.845 -1.597", "H -2.045 -0.189 1.523", "H -2.569 -0.170 0.030", "H -0.991 -0.768 3.409", "H -0.104 -0.716 2.132"], "saddle 1": ["O 0.400 1.920 2.231", "Si 0.140 1.662 0.561", "O -1.296 0.787 0.768", "O -0.067 3.272 0.145", "Si 2.170 0.559 0.173", "F -0.100 1.290 -1.360", "O -0.546 -0.983 -2.351", "O -0.904 -1.759 1.658", "O -0.367 -2.735 -0.695", "H -0.320 2.370 2.700", "H -1.750 0.582 -0.064", "H -0.245 3.403 -0.798", "H 1.945 -0.808 -0.372", "H 3.032 0.404 1.380", "H 2.982 1.293 -0.840", "H -0.370 -0.067 -1.947", "H -0.484 -1.838 -1.522", "H -1.446 -0.961 -2.719", "H -1.054 -0.803 1.445", "H -0.133 -1.773 2.247", "H -0.568 -2.384 0.238", "H -1.018 -3.431 -0.880"], "intermediate 1": ["O 0.160 0.838 -0.902", "Si 1.137 -0.321 0.064", "O 0.595 0.378 1.510", "O 0.200 -1.562 -0.605", "Si 3.195 0.335 -0.876", "F 2.049 -1.523 0.982", "O -2.001 1.064 1.982", "O -2.476 -1.616 -1.127", "O -2.292 0.907 -0.586", "H 0.497 1.746 -0.885", "H 0.981 -0.039 2.296", "H 0.477 -2.436 -0.294", "H 4.229 0.571 0.171", "H 3.133 1.572 -1.709", "H 3.724 -0.746 -1.759", "H -2.540 -0.059 -0.783", "H -1.033 0.863 1.897", "H -2.052 1.954 2.362", "H -2.913 -2.164 -0.456", "H -1.225 0.917 -0.766", "H -2.341 1.017 0.424", "H -1.504 -1.696 -0.942"], "saddle 2": ["O 0.661 -0.337 -1.258", "Si 0.679 -1.100 0.196", "O 0.271 -0.153 1.474", "O 1.905 -2.144 0.434", "Si 3.326 1.077 0.559", "F -0.590 -2.078 0.063", "O -2.262 0.894 1.544", "O -3.360 -0.048 -0.502", "O -1.758 0.271 -2.408", "H 1.312 0.384 -1.335", "H 0.988 0.508 1.612", "H 2.776 -1.740 0.587", "H 4.590 0.229 0.645", "H 3.699 2.104 1.619", "H 3.716 1.894 -0.666", "H -1.931 -0.342 -3.141", "H -2.707 0.618 2.361", "H -1.343 0.533 1.602", "H -2.903 0.325 0.375", "H -2.693 0.059 -1.311", "H -0.854 0.047 -2.078", "H -3.520 -1.000 -0.372"], "the products' complex": ["O 0.369 -2.686 -0.828", "Si -0.511 -1.904 0.280", "O 0.425 -0.959 1.208", "O -1.778 -1.133 -0.369", "Si 1.415 1.717 -0.684", "F -1.083 -3.104 1.206", "O 1.367 -1.359 -2.933", "O -2.534 1.201 0.666", "O -0.629 1.068 2.675", "H 0.747 -2.190 -1.602", "H 2.420 0.635 -0.809", "H -2.075 -0.251 -0.005", "H 1.319 2.157 0.729", "H 0.095 1.240 -1.155", "H 1.840 2.869 -1.519", "H 0.035 -0.251 1.779", "H 1.479 -1.940 -3.702", "H 2.257 -1.021 -2.747", "H -2.323 1.932 0.064", "H -1.895 1.290 1.409", "H -0.934 0.882 3.578", "H -0.004 1.806 2.759"], "saddle 3": ["O 0.938 -0.479 -1.642", "Si 0.994 -1.703 -0.541", "O -0.197 -1.692 0.611", "O 2.446 -2.322 -0.121", "Si 1.945 0.803 1.278", "F 0.422 -2.893 -1.480", "O -1.714 1.865 1.491", "O -2.327 -0.143 0.036", "O -1.639 0.390 -2.354", "H 1.337 0.355 -1.340", "H 0.069 -1.229 1.426", "H 2.944 -1.726 0.465", "H 1.975 2.048 0.402", "H 3.121 1.135 2.178", "H 0.833 1.266 2.223", "H -2.064 -0.162 -3.030", "H -1.720 2.706 1.005", "H -0.783 1.739 1.767", "H -1.629 -0.818 0.276", "H -2.138 0.093 -0.957", "H -0.709 0.074 -2.297", "H -2.106 0.693 0.602"], "intermediate 2": ["O 2.353 -1.586 -0.093", "Si 2.445 -0.153 -0.827", "O 2.434 1.162 0.112", "O 1.261 0.057 -1.959", "Si -0.411 -1.801 1.602", "F 3.866 -0.134 -1.573", "O -0.930 1.376 -1.225", "O -0.018 1.796 1.167", "O -2.753 -0.370 -1.000", "H 1.503 -1.740 0.465", "H 1.599 1.439 0.562", "H 1.030 -0.686 -2.540", "H -0.741 -2.725 2.765", "H -0.832 -0.501 2.301", "H -1.731 -2.003 0.849", "H -3.594 0.001 -0.686", "H -0.131 0.894 -1.597", "H -0.661 1.637 -0.280", "H -0.325 1.043 1.715", "H -0.205 2.602 1.676", "H -1.696 0.677 -1.139", "H -2.463 -0.987 -0.294"], "saddle 4": ["O 2.226 -1.553 0.130", "Si 2.374 -0.279 -0.813", "O 2.445 1.186 -0.109", "O 1.153 -0.166 -1.938", "Si -0.358 -1.598 1.802", "F 3.761 -0.375 -1.635", "O -0.954 1.277 -1.281", "O 0.045 2.018 1.002", "O -2.879 -0.302 -0.757", "H 1.226 -1.606 0.793", "H 1.648 1.529 0.358", "H 0.861 -0.984 -2.373", "H -0.525 -2.467 3.027", "H -0.756 -0.251 2.385", "H -1.647 -1.936 1.070", "H -1.740 0.627 -1.096", "H -0.176 0.725 -1.611", "H -0.655 1.651 -0.386", "H -0.249 1.382 1.682", "H -0.102 2.903 1.373", "H -3.151 -0.835 -1.522", "H -2.550 -0.948 -0.100"]}, "run_times": ["search by a learned potential (OrbMol-v2) plus a model of solvation, 3 runs (11 to 22 atoms): 36 to 1,152 s each on 16 vCPUs (AMD EPYC, Intel Xeon).", "convergence of saddles, with the descents to their ends, by B3LYP-D4 in C-PCM water, in PySCF, 6 runs (22 atoms): 401 to 660 s each on 8 vCPUs (AMD EPYC).", "relaxation of the lowest candidates by B3LYP-D4 in C-PCM water, in PySCF, 4 runs (22 atoms): 92 to 350 s each on 8 vCPUs (AMD EPYC).", "vibrations by B3LYP-D4 in C-PCM water, in PySCF, 8 runs (22 atoms): 369 to 698 s each on 16 vCPUs (AMD EPYC).", "relaxation of the lowest candidates by B3LYP-D4 in C-PCM water, in PySCF, 5 runs (2 to 11 atoms): 12 to 117 s each on 4 vCPUs (AMD EPYC).", "vibrations by B3LYP-D4 in C-PCM water, in PySCF, 5 runs (2 to 11 atoms): 7 to 167 s each on 4 vCPUs (AMD EPYC).", "search by a learned potential (OrbMol-v2) plus a model of solvation, 3 runs (2 to 8 atoms): 11 to 142 s each on 4 vCPUs (AMD EPYC).", "def2-TZVPD single points in PySCF, in four functionals in SMD water, and in ωB97M-V also in C-PCM and a vacuum, 13 runs (2 to 22 atoms): 11 to 449 s each on 4 vCPUs (AMD EPYC, Intel Xeon)."]}